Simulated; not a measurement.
{"formula": "Ba2Ni4InSn", "space_group": "P-3m1", "property": "Bader charges", "method": {"name": "r²SCAN, with Bader's analysis of the density", "program": "our DFT code", "known_error": "In our tests on over 100 crystals, our DFT code's and VASP's mean charges of an element differed by 0.01 e in the median, and by about 0.3 e at most, in perchlorates, where our DFT code's match a calculation with all the electrons."}, "notes": ["Sites are numbered by element in the order of the structure's list, and are given only where an element's atoms differ by 0.05 e or more.", "A Bader charge is not an oxidation state: in a salt it's usually smaller, and in an alloy it also counts how the atoms share the space.", "Our own script averages the atoms' charges, and gives any maximum of the density on a bond between two like atoms of a non-metal or metalloid to those atoms.", "Electrons between the atoms, as in an electride, count as an atom's unless the density has a maximum there.", "The values leave out spin–orbit coupling."], "values": {"mean_charges_e": {"Ba": 1.19, "Ni": -0.5, "In": -0.12, "Sn": -0.28}, "charges_of_unlike_sites_e": {"Ni1": -0.47, "Ni2": -0.52}, "mean_basin_volumes_Å3": {"Ba": 29.9, "Ni": 18.6, "In": 25.1, "Sn": 27.4}}, "structure": {"cell": {"a": 4.412, "c": 11.063}, "sites": [["Ba", "2d", "1/3", "2/3", 0.2497], ["Ni", "2d", "1/3", "2/3", 0.5266], ["Ni", "2d", "1/3", "2/3", 0.9791], ["In", "1a", 0, 0, 0], ["Sn", "1b", 0, 0, 0.5]], "relaxed_in": "r²SCAN", "starting_structure": "a calculated one from the Open Quantum Materials Database"}, "ground_state": {"method": "r²SCAN", "program": "our DFT code", "energy_above_hull_meV_per_atom": 134, "magnetic_order": "none"}, "run_times": {"this_property": ["Our DFT code, r²SCAN single point with Bader charges (8 atoms, 605 k-points): 36 s on 4 vCPUs (AMD EPYC)."]}}